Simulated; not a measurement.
{"formula": "Ba2NpVS6", "space_group": "C2/m", "property": "magnetic ground state among collinear orders", "method": {"name": "r²SCAN", "program": "dft", "known_error": "On compounds of Ce, Yb and the actinides in our tests, it told rightly whether a magnet has a net moment or is an antiferromagnet in 29 of 41, and gave moments to 30 of 43 that have no magnetic order."}, "notes": ["The moments are spins alone, and a site's is that within a sphere whose radius is about 0.4 of its atom's shortest bond.", "A label such as S1 counts that element's sites, in the structure's order.", "The values with spin–orbit coupling rest on a further run, with no atom moved and the spins started along c. All the others leave it out. A small change in an actinide's spin doesn't show that the coupling matters little.", "The polarisation is averaged over about 0.1 eV.", "A partly filled 5f shell has several states in r²SCAN, and a calculation can end in one that is up to 0.1 eV per atom above the lowest, with another gap and another ranking of the magnetic orders.", "The moments on neptunium are the spins alone, without the orbital moment, which opposes the spin and is usually as large or larger. The real moments on neptunium, and their order, may be quite different, or they may vanish.", "The fillings of the 5f orbitals in these states weren't compared, so some of the difference between them may not be a coupling of the spins.", "r²SCAN can give a metal moments that are too large, or that the real one lacks, and can choose the wrong order."], "caution": "Some of these results are doubtful; see the notes after them.", "values": {"magnetic_order": "ferromagnetic", "kind_of_order_is_decided_in_this_method": true, "net_moment_μB_per_formula_unit": 4.0, "magnetisation_T": 0.19, "site_moments_μB": {"Np": 2.57, "V": 1.47, "S1": -0.1, "S2": -0.09}, "spin_polarisation_at_fermi_level_percent": 100, "whole_band_gap_of_the_insulating_spin_eV": 1.7, "with_spin_orbit": {"sizes_of_spin_moments_μB": {"Np": 2.36, "V": 1.5}, "net_spin_moment_μB_per_formula_unit": 3.88}, "without_it_on_the_same_k_points": {"sizes_of_spin_moments_μB": {"Np": 2.57, "V": 1.48}, "net_spin_moment_μB_per_formula_unit": 4.0}, "list_of_orders": [{"order": "parallel spins", "energy_meV_per_magnetic_atom": 0}, {"order": "spins opposed in none of the Np–V pairs at 4.90 Å, 1/4 at 4.99 Å and 3/10 of the Np–Np pairs at 6.99 Å", "energy_meV_per_magnetic_atom": 16.9}, {"order": "spins opposed in none of the Np–V pairs at 4.90 Å, half at 4.99 Å and 3/5 of the Np–Np pairs at 6.99 Å", "energy_meV_per_magnetic_atom": 31}, {"order": "Np opposed to V (spins opposed in all of the Np–V pairs at 4.90 Å, all at 4.99 Å and none of the Np–Np pairs at 6.99 Å)", "energy_meV_per_magnetic_atom": 129}]}, "structure": {"cell": {"a": 12.11, "b": 6.986, "c": 7.118, "beta": 126}, "sites": [["Ba", "4i", 0.2471, 0, 0.7435], ["Np", "2a", 0, 0, 0], ["V", "2d", 0, 0.5, 0.5], ["S", "4i", 0.263, 0, 0.2042], ["S", "8j", 0.0304, 0.2584, 0.2875]], "relaxed_in": "r²SCAN", "starting_structure": "a calculated one from the Alexandria database"}, "ground_state": {"method": "r²SCAN", "program": "dft", "energy_above_hull_meV_per_atom": 76}, "notes_on_the_results": {"notes": ["By their coarse meshes of k-points, the list's energies can be several meV off.", "The pairs that S bridges at over 140° are Np–S–V at 4.90 Å (161°) and 4.99 Å (166°).", "This is the lowest state found from 11 collinear starts. The list's distances and energies, per Np or V atom, are from rougher runs with fewer k-points, on the structure relaxed from parallel spins. With the two compared states relaxed and with the full k-points, the best other state of short period (spins opposed in none of the Np–V pairs at 4.90 Å, half at 4.99 Å and 3/5 of Np–Np at 6.99 Å) lies 21 meV per Np or V atom higher. An order that turns over less often, as with two layers up and two down, or unevenly, as with one spin in four, lies closer to parallel spins, at +13.7 meV per Np or V atom with the full k-points, but isn't counted as the best other state. The list leaves out further states, from +55 up.", "The best other state, which lay at +31 meV per Np or V atom in the rougher runs, has relaxed into a structure that differs from the ground state's by a strain of up to 2.6% and shifts of up to 0.35 Å. A start with parallel spins that is relaxed from there reaches no clearly lower form.", "It is a half-metal, with its gap in the minority spin. r²SCAN puts the filled 5f levels of neptunium too high and the empty ones too low, which can close a gap, and then makes its magnetic order and spin polarisation unreliable.", "The ground state's bands, in r²SCAN, touch or overlap only slightly, and that functional can close a real gap."]}}